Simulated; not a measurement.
{"formula": "C13H10N4S", "space_group": "C2/c", "property": "relaxed structure and formation energy", "method": {"name": "r²SCAN+rVV10", "program": "dft", "known_error": "On molecular and organic crystals with hydrogen in our tests, none with a Hubbard U, it put 14 formation energies 0.1 eV per atom below their measured enthalpies, and made volumes 5% too small, on average. Its competing phases and elements may have used any of our builds. Put on one zero, their energies agreed within 0.13 meV per atom in nine of ten, but about one magnetic run in fifty ended in another state."}, "notes": ["The hull is built from a list of measured and predicted phases of these elements, in the same method. Most of those were relaxed by a learned potential and then loosely by DFT, which in a few left the potential's cell as it was.", "The formation energy leaves out zero-point energy, which matters with so much hydrogen.", "The cohesive energy is relative to free atoms, and not to free molecules.", "An organic compound can lie far above the hull and still keep, since its bonds change only over high barriers.", "The groups are judged by their atoms' distances, and leave out bonds to metals.", "A label such as C1 counts that element's sites, in the structure's order.", "The formation energy is relative to graphite, H₂ molecules, N₂ molecules and orthorhombic S₈.", "Our list of phases has no other structure of this formula, so none was compared."], "caution": "Some of these results are doubtful; see the notes after them.", "values": {"formation_energy_eV_per_atom": 0.128, "energy_above_hull_meV_per_atom": 317, "cohesive_energy_eV_per_atom": 5.08, "band_gap_eV": 1.54, "gap_is_direct": true, "least_direct_gap_eV": 1.54, "density_g_per_cm3": 1.45, "volume_Å3_per_atom": 10.39, "magnetic_order": "none", "covalent_groups_of_non_metals_per_formula_unit": {"C13H10N4S": 1}, "dimensions_of_bonding": 0, "is_polar": false, "nearest_neighbours_Å": {"C–H": 1.08, "N–N": 1.31, "C–N": 1.37, "C–C": 1.39, "C–S": 1.69}, "neighbours": {"C1": "2 N at 1.37 Å (110° apart) and 1 S at 1.69 Å", "C2, C4, C5, C6 and C7": "1 H at 1.08 to 1.09 Å and 2 C at 1.39 Å (C–C–C 118 to 120°)", "C3": "2 C at 1.39 Å and 1 N at 1.42 Å", "H1, H2, H3, H4 and H5": "1 C at 1.08 to 1.09 Å", "N1": "2 N at 1.31 and 1.34 Å and 1 C at 1.42 Å", "N2": "1 N at 1.31 Å and 1 C at 1.37 Å (N–N–C 105°)", "S": "1 C at 1.69 Å"}, "lowest_mixture_of_other_formulas": [{"formula": "C", "share_of_atoms": 0.429}, {"formula": "(NH4)2S", "space_group": "Fm-3m", "share_of_atoms": 0.393, "formation_energy_eV_per_atom": -0.377, "structure_is_from": "OQMD"}, {"formula": "C3H6N6", "space_group": "P2_1/c", "share_of_atoms": 0.179, "formation_energy_eV_per_atom": -0.23}], "energy_above_that_mixture_meV_per_atom": 317}, "structure": {"cell": {"a": 14.686, "b": 11.806, "c": 6.744, "beta": 95.74}, "sites": [["C", "4e", 0, 0.0044, 0.25], ["C", "8f", 0.0772, 0.3468, 0.9336], ["C", "8f", 0.1035, 0.2616, 0.8091], ["C", "8f", 0.1385, 0.434, 0.9844], ["C", "8f", 0.1887, 0.2608, 0.736], ["C", "8f", 0.2246, 0.434, 0.9152], ["C", "8f", 0.2497, 0.3477, 0.791], ["H", "8f", 0.0116, 0.343, 0.9934], ["H", "8f", 0.1196, 0.5006, 0.0828], ["H", "8f", 0.1821, 0.1527, 0.2586], ["H", "8f", 0.2066, 0.1917, 0.6416], ["H", "8f", 0.2264, 0, 0.0398], ["N", "8f", 0.0456, 0.1662, 0.7654], ["N", "8f", 0.0764, 0.0621, 0.7753], ["S", "4e", 0, 0.1475, 0.25]], "relaxed_in": "r²SCAN+rVV10", "before_relaxation": {"source": "a measured one from the Crystallography Open Database", "space_group": "C2/c", "cell": {"a": 14.755, "b": 12.198, "c": 6.98, "beta": 97.27}, "sites": [["C", "4e", 0, 0.0031, 0.25], ["C", "8f", 0.0794, 0.3366, 0.933], ["C", "8f", 0.1032, 0.2562, 0.8113], ["C", "8f", 0.139, 0.4231, 0.9763], ["C", "8f", 0.1849, 0.258, 0.734], ["C", "8f", 0.2207, 0.4261, 0.9035], ["C", "8f", 0.2442, 0.3447, 0.7838], ["H", "8f", 0.0244, 0.3331, 0.985], ["H", "8f", 0.1234, 0.4795, 0.0556], ["H", "8f", 0.1998, 0.1524, 0.2642], ["H", "8f", 0.1997, 0.2029, 0.6512], ["H", "8f", 0.2393, 0.0159, 0.0645], ["N", "8f", 0.0455, 0.162, 0.7695], ["N", "8f", 0.0761, 0.0607, 0.7818], ["S", "4e", 0, 0.1421, 0.25]]}}, "measured": ["Measured at an unlisted temperature: a = 14.755 Å, b = 12.198 Å, c = 6.980 Å and β = 97.27° (Journal of Organic Chemistry, 2005; COD 4020380). The relaxed volume is 6.6% smaller. In the measured cell, the relaxed fractional coordinates put every atom but H within 0.15 Å of its measured place, and every H within 0.33 Å. A measured place of H is often rough, above all where it was found with X-rays, which hardly see H and put it too near the atom that it is bonded to."], "notes_on_the_results": {"notes": ["DFT reaches this structure both by itself and after a learned potential has taken the relaxation's first steps. No distortion of lower symmetry was looked for, except any that an order of spins or orbitals brings, so the crystal may be unstable against one.", "Its volume ends 7% smaller than in the measured structure from which it began. The calculation leaves out thermal and zero-point expansion.", "The strongest bonds, judged by their lengths, form separate C₁₃H₁₀N₄S groups, and the shortest contact between those is H–H at 2.39 Å. Between atoms other than H it is C–C at 3.37 Å.", "No moments survive from a start with parallel spins.", "The band gap is direct, at Γ. The valence bands are as high at a point near k = (0, 0.47, 0), to within 0.01 eV. Here k is in the reciprocal axes of the conventional cell.", "In our tests on crystals of molecules, so narrow a gap in r²SCAN+rVV10 was typically 25 to 40% narrower than HSE06's, which may itself be too narrow."]}, "run_times": {"relaxation_and_ground_state": ["The learned potential PET-MAD, first guess at the structure, which DFT may not use (56 atoms): 32 s on 4 vCPUs (AMD EPYC).", "r²SCAN+rVV10 single point, 2 runs (56 atoms, 16 k-points, spin-polarised): 13 to 15 s each on 16 vCPUs (AMD EPYC).", "r²SCAN+rVV10 relaxation, 4 runs (56 atoms): from 15 s (12 k-points, 9 steps) to 24 s (16 k-points, 11 steps) on 16 vCPUs, summing to 72 s.", "r²SCAN+rVV10 single point with band energies, 2 runs (56 atoms, 16 k-points): 10 s (bands at 14 k-points) and 15 s (bands at 58 k-points) on 16 vCPUs (AMD EPYC).", "Together these used 35 vCPU-minutes."]}}